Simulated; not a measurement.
{"formula": "Ba4SrTe5", "space_group": "R-3m", "property": "Seebeck coefficient against doping and temperature", "of": {"carriers": "holes"}, "method": {"name": "Boltzmann equation at a constant relaxation time, on HSE06's bands with spin–orbit coupling, as our own script fitted them to its levels and r²SCAN's", "program": "The DFT code and BoltzTraP2 26.3.1", "known_error": "In our only tests with gaps over 1 eV in r²SCAN, on three oxides and TiCoSb, whose gaps reach 2.2 eV, it fell short of all 14 measured coefficients, typically by a third. Our checks add no k-points between the lines that a note describes, so a value can occasionally be off by several times what they show, above all where many bands cross near an edge, as in a supercell."}, "notes": ["Each mass is that of one parabolic band with as many holes and the same conductivity or Seebeck coefficient.", "The values without an axis are for grains of all orientations side by side.", "While one sign of carrier conducts, the coefficient depends on how the relaxation time changes with energy, and not on its length. The second set of values has scattering in proportion to the density of states, which in doped crystals missed measurements by more, nearly always falling short, and sometimes had the wrong sign.", "Doping only moves the Fermi level in the static crystal's bands, which is crude at 10²¹ per cm³. Phonon drag and polarons are left out, and whether the crystal can be so doped or so heated isn't calculated.", "The remaining notes are on the crystal's structure and ground state.", "The gap in r²SCAN+rVV10 is typically 20 to 30% too narrow, by our tests.", "With spin–orbit coupling a gap in r²SCAN+rVV10 is usually too narrow, so it needn't be nearer the real one than the gap without."], "caution": "Some of these results are doubtful; see the notes after them.", "values": {"net_doping_per_cm3": [1e+18, 1e+19, 1e+20, 1e+21], "seebeck_coefficient_microvolt_per_K": {"300 K": [467, 273, 105, 37], "600 K": [558, 361, 176, 72], "900 K": [620, 423, 234, 105]}, "seebeck_coefficient_with_scattering_by_density_of_states_microvolt_per_K": {"300 K": [404, 215, 65, 3], "600 K": [498, 302, 121, 6], "900 K": [551, 354, 164, 22]}, "seebeck_coefficient_by_axis_microvolt_per_K": {"a": {"300 K": [470, 276, 110, 33], "600 K": [563, 366, 181, 69], "900 K": [624, 427, 237, 103]}, "c": {"300 K": [460, 266, 94, 46], "600 K": [546, 349, 163, null], "900 K": [611, 413, 226, null]}}, "conductivity_over_relaxation_time_1e18_per_ohm_m_s": {"300 K": [0.052, 0.52, 4.7, 27], "600 K": [0.045, 0.45, 4.1, 27], "900 K": [0.038, 0.38, 3.6, 26]}, "conductivity_over_relaxation_time_by_axis_1e18_per_ohm_m_s": {"a": {"300 K": [0.053, 0.52, 4.9, 30], "600 K": [0.047, 0.47, 4.4, 30], "900 K": [0.041, 0.41, 3.9, 28]}, "c": {"300 K": [0.051, 0.5, 4.4, 21], "600 K": [0.041, 0.4, 3.6, null], "900 K": [0.033, 0.33, 3.0, null]}}, "undoped_seebeck_coefficient_microvolt_per_K": {"900 K": -342}, "undoped_seebeck_coefficient_with_scattering_by_density_of_states_microvolt_per_K": {"900 K": -325}, "undoped_seebeck_coefficient_by_axis_microvolt_per_K": {"a": {"900 K": -349}, "c": {"900 K": -326}}, "undoped_conductivity_over_relaxation_time_1e18_per_ohm_m_s": {"900 K": 3e-05}, "undoped_conductivity_over_relaxation_time_by_axis_1e18_per_ohm_m_s": {"a": {"900 K": 3.3e-05}, "c": {"900 K": 2.6e-05}}, "undoped_carriers_of_each_sign_per_cm3": {"900 K": 290000000000000.0}, "fermi_level_below_the_valence_band_top_eV": {"300 K": [-0.07, -0.01, 0.09, 0.34], "600 K": [-0.21, -0.08, 0.06, 0.32], "900 K": [-0.37, -0.19, 0.01, 0.3]}, "conductivity_mass_in_electron_masses": {"300 K": [0.54, 0.54, 0.6, 1.0], "600 K": [0.63, 0.63, 0.68, 1.0], "900 K": [0.73, 0.74, 0.78, 1.1]}, "seebeck_mass_in_electron_masses": {"300 K": [0.81, 0.82, 0.82, 1.2], "600 K": [0.83, 0.83, 0.83, 1.2], "900 K": [0.89, 0.89, 0.92, 1.3]}, "highest_power_factor_over_relaxation_time_1e10_W_per_m_K2_s": {"300 K": 5.6, "600 K": 14, "900 K": 29}, "doping_at_that_power_factor_per_cm3": {"300 K": 5e+19, "600 K": 1e+21, "900 K": 1e+21}, "seebeck_coefficient_at_that_power_factor_microvolt_per_K": {"300 K": 144, "600 K": 72, "900 K": 105}, "with_a_coefficient_of_at_least_100_microvolt_per_K": {"highest_power_factor_over_relaxation_time_1e10_W_per_m_K2_s": {"600 K": 13}, "doping_at_that_power_factor_per_cm3": {"600 K": 1e+20}, "seebeck_coefficient_at_that_power_factor_microvolt_per_K": {"600 K": 154}}, "gap_of_these_bands_eV": 2.0}, "structure": {"cell": {"a": 4.91, "c": 60.21}, "sites": [["Ba", "6c", 0, 0, 0.2007], ["Ba", "6c", 0, 0, 0.398], ["Sr", "3a", 0, 0, 0], ["Te", "3b", 0, 0, 0.5], ["Te", "6c", 0, 0, 0.0987], ["Te", "6c", 0, 0, 0.3026]], "relaxed_in": "r²SCAN+rVV10", "starting_structure": "a guess, made by putting other elements into another crystal's structure, and relaxing or resizing it with learned potentials"}, "ground_state": {"method": "r²SCAN+rVV10", "program": "dft", "energy_above_hull_meV_per_atom": 5, "magnetic_order": "none"}, "notes_on_the_results": {"notes": ["The bands are r²SCAN's, corrected by a fit to HSE06's own levels at 34 k-points. Near the edges the fit misses a point that is left out of it by about 2 meV, on average.", "The bands have a gap of 2.00 eV, against a gap of 1.70 eV in r²SCAN with spin–orbit coupling.", "The sums count the calculated bands' states within 1.2 eV of the band edges, with BoltzTraP2's limit on the Fermi function's argument (fd._FD_XMAX) set to 60. For the second set, our script finds the mean squared velocity at each energy in bins of 0.005 meV, on up to eight randomly shifted k-meshes.", "BoltzTraP2 interpolated the bands from 966 k-points that symmetry leaves distinct, and misses further points near the edges by about 2 meV. The crystal's lattice planes lie up to 20.1 Å apart, so each k-point near a band edge was put on a line of 16 across the zone, at right angles to those planes. As a check, the sums were repeated with lines of half as many, and with a Fourier series that is smoother from one line to the next, each time with other random shifts. That changes the given tables of Seebeck coefficients and conductivities by 5% or less, with a coefficient's size taken as at least 86 μV/K and at most 500. Any that it changes by over 5%, or doesn't give, is null, as is an axis's coefficient wherever its conductivity is. So is any mass or power factor that rests on one, or itself changes by over 10%, or whose best doping isn't settled.", "The undoped values hang on the gap, and the coefficient above all on the assumption that electrons and holes have the same relaxation time. At 900 K they hold only for a perfect crystal, since a real one's defects can outnumber so few carriers. At 300 and 600 K so few carriers cross the gap that they aren't given.", "The highest power factor is sought among the dopings of 10¹⁷ to 10²¹ per cm³ that give the coefficient the carriers' own sign, and leave the Fermi level within 0.5 eV of the gap. At 600 and 900 K it is still rising at one of those limits. At 600 K its coefficient is under 100 μV/K in size, so the carriers' own conduction of heat would leave a poor thermoelectric.", "The remaining notes are on the crystal's structure and ground state.", "Learned potentials relaxed some other structures of this formula and put them higher, and DFT didn't calculate them, so one may still be lower."]}, "run_times": {"this_property": ["r²SCAN single point, 2 runs (10 atoms): 7 s (25 k-points) and 14 s (121 k-points) on 4 vCPUs (AMD EPYC).", "r²SCAN single point with band energies, 3 runs (10 atoms, 25 k-points): from 11 s (bands at 21 k-points) to 21 s (bands at 37 k-points) on 4 vCPUs (AMD EPYC), summing to 53 s.", "r²SCAN+SOC single point with band energies, 4 runs (10 atoms, 25 k-points): from 12 s (bands at 4 k-points) to 1.7 min (bands at 79 k-points) on 16 vCPUs (Intel Xeon), summing to 3.5 min.", "Gaussian-process model of a hybrid's correction to the bands, 3 runs: 1 s each on 4 vCPUs (AMD EPYC), summing to 3 s.", "HSE06+SOC single point with band energies, 3 runs (10 atoms, 16 k-points, light settings): from 2.2 min (bands at 9 k-points) to 3.8 min (bands at 12 k-points) on 32 vCPUs (Intel Xeon), summing to 8.6 min.", "r²SCAN+SOC single point with band energies, 8 runs (10 atoms, 25 k-points, bands at 102 k-points): 77 s to 2.5 min each on 16 vCPUs (Intel Xeon), summing to 15 min.", "BoltzTraP2, band interpolation and Boltzmann transport, 3 runs (10 atoms, 12 bands): from 8 s (490 irreducible k-points) to 38 s (966 irreducible k-points) on 4 vCPUs (AMD EPYC), summing to 81 s.", "Together these used 9.7 vCPU-hours."]}}